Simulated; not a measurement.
{"formula": "PuF5", "space_group": "I4/m", "property": "effective masses", "method": {"name": "r²SCAN+rVV10 without spin–orbit coupling or phonons, as the bare bands' conductivity masses, averaged over each edge's carriers at 300 K", "program": "The DFT code and BoltzTraP2 26.3.1"}, "notes": ["A carrier's mass is the harmonic mean over directions.", "The distance to the next band is the least at one k-point, among the states within 0.1 eV of the edge.", "The masses are averaged over magnetic domains.", "The moments are held in their order, which a real crystal may have lost at 300 K. Another order, even of nearly the same energy, can halve or double a heavy mass.", "Values are capped at 50 mₑ. A heavier mass is only rough, and the interpolation's noise can make it far too light.", "In reality an actinide's 5f bands are much changed by spin–orbit coupling and by correlation, which are left out, so the figures for any edge that is made of them are only a rough guide.", "The remaining notes are on the crystal's structure and ground state.", "A partly filled 5f shell has several states in r²SCAN, and a calculation can end in one that is up to 0.1 eV per atom above the lowest, with another gap and another ranking of the magnetic orders.", "r²SCAN puts the filled 5f levels of plutonium too high and the empty ones too low, so the real gap may be much wider than r²SCAN's, as it was by 1.5 to 2 eV in our tests of three dioxides.", "r²SCAN+rVV10 can choose the wrong magnetic order, or give one to a crystal that really has none."], "caution": "Some of these results are doubtful; see the notes after them.", "structure": {"cell": {"a": 6.314, "c": 4.419}, "sites": [["Pu", "2a", 0, 0, 0], ["F", "2b", 0, 0, 0.5], ["F", "8h", 0.1104, 0.2974, 0]], "relaxed_in": "r²SCAN+rVV10", "starting_structure": "a calculated one, made by putting other elements into a structure from the Materials Project or the Crystallography Open Database and relaxing it with the learned potential PET-OMat"}, "values": {"electron_mass_mₑ": "over 50", "electron_masses_by_direction_mₑ": {"in the ab plane": "over 50", "along c": "over 50"}, "electron_density_of_states_mass_mₑ": 28, "effective_density_of_conduction_states_at_300_K_per_cm3": 3.7e+21, "distance_to_the_next_conduction_band_of_its_spin_eV": 0.29, "hole_mass_mₑ": 45, "hole_masses_by_direction_mₑ": {"in the ab plane": 38, "along c": "over 50"}, "hole_density_of_states_mass_mₑ": 23, "effective_density_of_valence_states_at_300_K_per_cm3": 2.7e+21, "distance_to_the_next_valence_band_of_its_spin_eV": 0.1}, "ground_state": {"method": "r²SCAN+rVV10", "program": "dft", "energy_above_hull_meV_per_atom": 2, "magnetic_order": "antiferromagnetic"}, "notes_on_the_results": {"notes": ["Electrons: 85 mₑ in the ab plane and 170 along c, with a harmonic mean of 100. Their density-of-states mass, with all bands and valleys, is 27.8 mₑ. At the edge's own wavevector, the next band of its spin lies 0.36 eV higher. Among the states within 0.1 eV of the edge, that vertical distance falls to about 0.29 eV.", "Holes: 37.5 mₑ in the ab plane and 74 along c, with a harmonic mean of 44.8. Their density-of-states mass, with all bands and valleys, is 22.8 mₑ. At the edge's own wavevector, the next band of its spin lies 0.19 eV lower. Among the states within 0.1 eV of the edge, that vertical distance falls to about 0.10 eV.", "The gap of these bands, 1.50 eV, is well under HSE06's, 3.68, so their edges may be other states than the real ones, or have other shapes.", "The magnetic cell is twice as large as the crystal's primitive cell. That folds the bands, so the next band can be the same one, brought from another wavevector.", "The remaining notes are on the crystal's structure and ground state.", "The ground state's moments on plutonium are the spins alone, without the orbital moments that spin–orbit coupling brings. The real moments on plutonium, and their order, may be quite different, or they may vanish."], "on_the_method": {"known_error": "We have no test on magnets or on bands as narrow as its electrons' and holes', whose masses depend strongly on the functional, and whose real carriers often hop as small polarons."}}, "run_times": {"this_property": ["r²SCAN+rVV10 single point with band energies, 5 runs (12 atoms, 324 k-points, spin-polarised): from 94 s (bands at 1 k-point) to 2.3 min (bands at 320 k-points) on 16 vCPUs (Intel Xeon), summing to 9.8 min.", "BoltzTraP2, band interpolation and Boltzmann transport (12 atoms, 12 bands, 182 irreducible k-points): 7 s on 4 vCPUs (AMD EPYC).", "Together these used 2.6 vCPU-hours."]}}